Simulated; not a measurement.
{"material": "amorphous SiO₂/largely crystalline HfO₂ with an oxide layer of 75% Mg and 25% V", "family": "dipole layers between amorphous silica and largely crystalline hafnia", "design": {"dopant": "V", "codopant": "Mg", "share": 75}, "added_cations_1e14_per_cm2": {"Mg": 5.44, "V": 1.81}, "method": "Learned potentials made this structure. NEP89 quenched the two films, and PET-MAD relaxed them, and then, with every mass set to 25 u, melted the middle of the stack at 5000 K, held it at 3200 K for 4.5 ps, cooled it to 1400 K in 9 ps and then to 100 K, and relaxed it. r²SCAN at 500 eV (PAW, Γ point, dipole correction) then relaxed it for up to 12 steps, towards 0.12 eV/Å. Atoms tagged 0 stayed where the potentials put them, and those tagged 2 moved as one body. The undoped stacks' and crystalline oxides' values were calculated beforehand in the DFT code, with the same PAW files. A threshold shift is the vacuum step of a blank, which is the same stack with a layer of HfO₂, less this stack's.", "check_against_measurements": "This method missed its check: for six elements, differences between mean shifts were 0.32 V off, where 0.25 was allowed and predicting no change gives 0.44. That supports a large change's direction, and not its size. The other quantities are unchecked. No measured shift was compared for V.", "limits": "There is no silicon channel, gate metal or fixed charge, and the layer was put at the interface by hand. The potentials have no explicit long-range electrostatics. PET-MAD's energies favour large dipoles more than r²SCAN's do, so it probably exaggerates differences between layers. The slab's free faces can set its gap. The melt's height is fixed by an assumed volume for each oxide, which the added thickness mostly repeats.", "note": "This is one small glass. Its step scatters from glass to glass by 0.6 to 1.2 V, depending on the layer, so only the mean of many is a prediction. A state's shares are as the DFT code divides it among the atoms, and another division would give other shares.", "zero_of_the_shifts": "The blank only adds HfO₂ to HfO₂, which should shift nothing, yet its vacuum step lies 0.26 ± 0.05 V from that of the stack with no layer, for an unknown cause. So the zero of these shifts is unsure by about that much, and those from the blank were mostly more negative than the measured ones.", "threshold_shift_of_all_cells_V": {"mean": -0.298, "standard_error": 0.081, "cells": 127, "mean_from_the_stack_with_no_layer": -0.029}, "r2SCAN": {"vacuum_step_hafnia_less_silica_eV": -2.361, "slab_gap_eV": 2.302, "highest_filled_state_shares": {"Si": 0.04, "O": 0.94, "Hf": 0.0, "V": 0.0, "Mg": 0.01}, "lowest_empty_state_shares": {"Si": 0.0, "O": 0.25, "Hf": 0.03, "V": 0.71, "Mg": 0.01}, "threshold_shift_V": 0.942, "largest_force_left_eV_per_angstrom": 0.091, "dopants": {"Mg": {"effective_coordination_number": 3.95, "oxygen_bond_angstrom": 1.98, "share_of_its_oxygens_on_Si": 0.8, "share_of_its_oxygens_on_Hf": 0.2}, "V": {"effective_coordination_number": 4.12, "oxygen_bond_angstrom": 1.757, "share_of_its_oxygens_on_Si": 0.22, "share_of_its_oxygens_on_Hf": 0.44}}, "Si_O_Si_bridges": 39, "oxygens_on_one_Si": 18, "O_O_bonds": 0}, "structure_from_the_learned_potentials": {"cell_angstrom": [10.5, 10.5, 29.0], "elements": "Si O O Si Si Si Si O O Si Si O Si O O O O O O Si O O Si O O O O Si O Si O Si O O O O O O Si O O O Si O Si O Si Si O Si O Si Si O O Si O O O O O O O Si O Si O O O O O O O O O Hf Hf Hf O O O Hf O Hf O Hf O Hf Hf Hf O O O Hf O O Hf Hf O O Hf Hf O O O Hf O O Hf O O Hf O O O O O Hf Hf O O Hf O O Hf O O Hf Hf O O O O O O O O O O O Hf O O O O V O O O O Mg O Mg Mg Mg O Mg O V O O O Mg", "tags": "0001100000110101011101100110010111110111010011111000110111100100101010101212122222122221221121121121212111221112112121221122122221112112112111221111111111111111111", "positions_angstrom": [[0.76, 0.581, 6.165], [4.452, 4.374, 8.331], [8.65, 3.185, 7.054], [4.158, 2.549, 11.275], [8.986, 4.553, 10.778], [4.683, 7.5, 6.864], [5.706, 1.906, 6.257], [0.191, 9.733, 6.872], [2.17, 0.05, 5.512], [8.631, 1.666, 6.465], [7.204, 2.311, 12.123], [3.652, 7.543, 11.022], [9.533, 9.768, 8.014], [8.074, 2.26, 13.517], [4.379, 6.017, 6.252], [7.814, 3.452, 11.101], [1.183, 1.844, 7.09], [1.917, 10.384, 11.005], [8.548, 6.116, 10.938], [6.386, 9.95, 11.21], [5.341, 3.475, 5.993], [5.626, 10.147, 9.725], [6.267, 3.931, 15.614], [3.704, 10.429, 7.767], [3.813, 7.754, 8.22], [2.675, 0.137, 13.396], [10.053, 4.427, 12.006], [9.352, 4.511, 7.658], [2.787, 3.875, 6.354], [10.0, 5.207, 13.434], [4.206, 8.718, 5.874], [2.325, 6.305, 14.182], [10.199, 10.017, 9.456], [7.344, 0.787, 11.481], [0.312, 1.288, 12.654], [7.392, 8.641, 11.106], [7.197, 1.58, 5.715], [0.052, 8.648, 11.686], [3.192, 4.424, 9.349], [5.547, 2.532, 12.105], [8.646, 0.603, 7.707], [3.905, 4.145, 10.81], [1.56, 3.396, 7.302], [2.054, 3.38, 8.847], [2.951, 7.432, 9.566], [9.994, 4.168, 14.672], [3.281, 0.713, 14.823], [1.778, 0.954, 12.251], [1.612, 8.314, 9.49], [7.62, 7.162, 8.013], [9.89, 1.242, 5.472], [4.726, 0.668, 8.798], [7.198, 7.031, 10.909], [2.781, 2.229, 12.032], [8.622, 8.436, 8.01], [0.764, 9.313, 10.461], [6.801, 6.81, 9.36], [4.112, 1.683, 9.913], [6.546, 4.4, 14.142], [9.582, 4.357, 9.254], [0.354, 4.46, 7.022], [3.576, 2.244, 15.015], [4.675, 0.869, 5.538], [4.265, 4.461, 6.707], [9.708, 1.179, 15.641], [3.661, 10.243, 6.142], [2.507, 5.861, 9.436], [8.454, 5.859, 7.429], [4.568, 10.254, 15.01], [5.608, 1.663, 7.874], [6.658, 2.325, 15.966], [6.298, 7.531, 7.126], [4.778, 6.954, 17.788], [6.59, 1.549, 23.526], [6.712, 9.869, 16.456], [5.152, 1.548, 22.0], [5.997, 8.678, 17.962], [10.408, 5.043, 21.996], [6.264, 10.297, 21.713], [9.035, 5.042, 23.464], [3.739, 6.803, 21.521], [10.402, 1.547, 21.997], [1.946, 0.427, 15.819], [5.15, 8.549, 22.006], [3.737, 10.301, 21.518], [7.738, 10.296, 23.098], [8.997, 3.288, 21.513], [3.608, 6.987, 19.41], [7.74, 6.796, 23.098], [7.741, 3.293, 23.096], [2.016, 5.539, 15.673], [2.345, 8.802, 19.315], [3.779, 8.553, 23.478], [8.816, 2.884, 15.575], [7.682, 4.756, 19.327], [8.99, 6.798, 21.514], [3.533, 10.454, 19.469], [9.031, 10.492, 19.303], [1.338, 8.548, 23.525], [10.249, 4.99, 19.853], [2.488, 6.798, 23.103], [9.177, 3.298, 19.265], [6.273, 3.296, 21.705], [10.121, 1.586, 19.916], [10.023, 6.609, 17.775], [3.733, 3.127, 19.36], [1.024, 3.295, 21.705], [6.596, 5.044, 23.526], [0.74, 8.223, 18.209], [4.68, 5.159, 19.759], [8.042, 1.772, 18.448], [2.489, 3.295, 23.099], [10.185, 10.034, 17.715], [2.497, 1.561, 19.327], [1.017, 6.797, 21.712], [4.915, 8.569, 19.85], [1.015, 10.299, 21.712], [8.846, 6.492, 19.397], [2.485, 10.299, 23.102], [9.031, 8.548, 23.468], [6.184, 7.842, 14.755], [6.196, 1.3, 17.802], [3.78, 1.548, 23.474], [3.746, 3.294, 21.517], [6.052, 5.23, 18.038], [6.265, 6.798, 21.715], [1.344, 5.045, 23.525], [10.402, 8.548, 21.998], [5.157, 5.045, 22.001], [7.452, 4.563, 16.608], [4.97, 4.657, 16.258], [9.84, 8.483, 19.782], [8.987, 10.298, 21.511], [7.23, 7.092, 18.364], [5.053, 1.42, 19.879], [6.591, 8.547, 23.528], [10.304, 9.545, 14.442], [7.6, 9.993, 13.957], [1.338, 1.551, 23.527], [7.139, 9.992, 18.979], [1.017, 5.036, 17.366], [2.473, 3.954, 18.067], [3.784, 5.046, 23.47], [9.031, 1.542, 23.471], [3.394, 5.246, 13.562], [6.222, 9.512, 14.718], [0.832, 6.188, 13.478], [8.897, 6.387, 13.636], [5.43, 3.161, 18.217], [4.661, 10.354, 17.825], [4.304, 5.868, 11.932], [1.915, 6.494, 18.5], [3.535, 8.935, 12.554], [9.236, 0.587, 13.47], [10.205, 7.898, 13.326], [2.79, 7.79, 13.958], [3.43, 4.094, 15.179], [1.1, 8.577, 16.329], [0.41, 10.151, 15.891], [6.166, 6.43, 11.99], [5.342, 9.701, 12.412], [9.983, 3.608, 17.409], [6.959, 6.257, 13.789]]}, "structure_after_r2SCAN": {"cell_angstrom": [10.5, 10.5, 29.0], "elements": "Si O O Si Si Si Si O O Si Si O Si O O O O O O Si O O Si O O O O Si O Si O Si O O O O O O Si O O O Si O Si O Si Si O Si O Si Si O O Si O O O O O O O Si O Si O O O O O O O O O Hf Hf Hf O O O Hf O Hf O Hf O Hf Hf Hf O O O Hf O O Hf Hf O O Hf Hf O O O Hf O O Hf O O Hf O O O O O Hf Hf O O Hf O O Hf O O Hf Hf O O O O O O O O O O O Hf O O O O V O O O O Mg O Mg Mg Mg O Mg O V O O O Mg", "tags": "0001100000110101011101100110010111110111010011111000110111100100101010101212122222122221221121121121212111221112112121221122122221112112112111221111111111111111111", "positions_angstrom": [[0.76, 0.581, 6.165], [4.452, 4.374, 8.331], [8.65, 3.185, 7.054], [4.16, 2.531, 11.249], [8.965, 4.513, 10.755], [4.683, 7.5, 6.864], [5.706, 1.906, 6.257], [0.191, 9.733, 6.872], [2.17, 0.05, 5.512], [8.631, 1.666, 6.465], [7.211, 2.269, 12.035], [3.672, 7.567, 10.984], [9.533, 9.768, 8.014], [8.152, 2.144, 13.372], [4.379, 6.017, 6.252], [7.764, 3.428, 11.014], [1.183, 1.844, 7.09], [1.924, 10.418, 10.857], [8.565, 6.087, 10.956], [6.43, 9.909, 11.147], [5.341, 3.475, 5.993], [5.603, 10.125, 9.728], [6.265, 3.719, 15.3], [3.704, 10.429, 7.767], [3.813, 7.754, 8.22], [2.631, 0.051, 13.252], [9.998, 4.31, 11.996], [9.352, 4.511, 7.658], [2.787, 3.875, 6.354], [10.04, 5.115, 13.404], [4.206, 8.718, 5.874], [2.359, 6.19, 14.041], [10.182, 10.035, 9.449], [7.38, 0.738, 11.395], [0.312, 1.294, 12.527], [7.43, 8.613, 11.023], [7.197, 1.58, 5.715], [0.065, 8.686, 11.647], [3.198, 4.412, 9.344], [5.552, 2.418, 12.062], [8.646, 0.603, 7.707], [3.943, 4.119, 10.787], [1.56, 3.396, 7.302], [2.054, 3.38, 8.847], [2.944, 7.426, 9.546], [10.102, 4.098, 14.67], [3.257, 0.554, 14.697], [1.775, 0.94, 12.132], [1.584, 8.272, 9.456], [7.62, 7.162, 8.013], [9.89, 1.242, 5.472], [4.726, 0.668, 8.798], [7.219, 7.001, 10.879], [2.786, 2.222, 12.014], [8.622, 8.436, 8.01], [0.775, 9.32, 10.4], [6.809, 6.752, 9.348], [4.086, 1.67, 9.893], [6.643, 4.242, 13.862], [9.582, 4.357, 9.254], [0.354, 4.46, 7.022], [3.621, 2.07, 14.905], [4.675, 0.869, 5.538], [4.265, 4.461, 6.707], [9.73, 1.026, 15.481], [3.661, 10.243, 6.142], [2.518, 5.848, 9.464], [8.454, 5.859, 7.429], [4.513, 10.044, 14.801], [5.608, 1.663, 7.874], [6.61, 2.116, 15.63], [6.298, 7.531, 7.126], [4.638, 6.704, 17.444], [6.438, 1.285, 23.18], [6.656, 9.82, 16.175], [5.0, 1.284, 21.654], [5.873, 8.442, 17.546], [10.256, 4.779, 21.65], [6.113, 10.032, 21.367], [8.883, 4.778, 23.118], [3.587, 6.539, 21.175], [10.25, 1.283, 21.651], [1.946, 0.284, 15.708], [4.998, 8.285, 21.66], [3.585, 10.037, 21.172], [7.586, 10.032, 22.752], [8.845, 3.023, 21.167], [3.481, 6.74, 19.056], [7.588, 6.531, 22.752], [7.589, 3.028, 22.75], [2.011, 5.409, 15.486], [2.227, 8.535, 18.984], [3.627, 8.289, 23.132], [8.816, 2.712, 15.372], [7.531, 4.516, 19.03], [8.839, 6.533, 21.168], [3.412, 10.194, 19.119], [8.879, 10.223, 18.979], [1.186, 8.284, 23.179], [10.097, 4.738, 19.526], [2.336, 6.533, 22.757], [9.008, 3.033, 18.975], [6.122, 3.032, 21.359], [9.972, 1.322, 19.592], [9.891, 6.356, 17.422], [3.599, 2.865, 18.99], [0.872, 3.031, 21.359], [6.444, 4.779, 23.18], [0.621, 7.953, 17.886], [4.55, 4.901, 19.426], [7.886, 1.51, 18.159], [2.338, 3.031, 22.753], [10.077, 9.782, 17.428], [2.373, 1.297, 18.965], [0.865, 6.533, 21.366], [4.801, 8.309, 19.493], [0.863, 10.034, 21.366], [8.705, 6.245, 19.042], [2.334, 10.034, 22.756], [8.879, 8.283, 23.123], [6.167, 7.713, 14.685], [6.081, 1.044, 17.42], [3.629, 1.284, 23.128], [3.594, 3.03, 21.171], [5.927, 4.992, 17.731], [6.114, 6.534, 21.369], [1.192, 4.781, 23.179], [10.25, 8.284, 21.652], [5.005, 4.781, 21.656], [7.423, 4.311, 16.35], [4.981, 4.495, 15.905], [9.705, 8.211, 19.457], [8.835, 10.034, 21.165], [7.101, 6.839, 17.993], [4.916, 1.166, 19.546], [6.439, 8.282, 23.182], [10.32, 9.466, 14.221], [7.67, 9.769, 13.757], [1.186, 1.287, 23.181], [7.017, 9.676, 18.642], [0.87, 4.783, 17.037], [2.366, 3.702, 17.677], [3.632, 4.782, 23.124], [8.879, 1.278, 23.125], [3.411, 5.127, 13.411], [6.208, 9.374, 14.412], [0.872, 6.089, 13.308], [8.947, 6.294, 13.648], [5.276, 2.911, 17.848], [4.537, 10.09, 17.489], [4.328, 5.866, 11.854], [1.752, 6.211, 18.231], [3.562, 8.88, 12.524], [9.252, 0.423, 13.193], [10.252, 7.784, 13.219], [2.851, 7.67, 13.86], [3.359, 3.921, 14.997], [1.064, 8.393, 16.059], [0.382, 10.024, 15.693], [6.181, 6.441, 11.969], [5.432, 9.62, 12.412], [9.881, 3.33, 17.184], [7.006, 6.146, 13.731]]}, "run_times": ["melt and quench of 2 cells with the learned potential PET-MAD, 64 runs (163 atoms): 3,228 to 6,364 s each on 4 vCPUs (AMD EPYC, Intel Xeon).", "r²SCAN relaxation, 128 runs (163 atoms): 107 to 753 s each on 16 vCPUs (AMD EPYC, Intel Xeon).", "HSE06 single point, 4 runs (163 atoms): 547 to 902 s each on 16 vCPUs (AMD EPYC, Intel Xeon)."]}